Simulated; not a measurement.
{"formula": "Sr4AlRuO8", "space_group": "Cmmm", "property": "refractive index and optical absorption", "method": {"name": "r²SCAN by independent particles, moved to HSE06's gap, without excitons, local fields, phonons or spin–orbit coupling", "program": "dft", "known_error": "We have no test on magnets, and in our tests on 54 other crystals with direct gaps over 1.2 eV, it missed the refractive index measured below the gap by 3% on average."}, "notes": ["In a magnet one shift for all transitions is crude, and those within an ion's own shell, which colour many such crystals, are missing.", "The onsets share the error of HSE06's gap. In our one test on a magnet of a 4d or 5d metal HSE06's gap was about 2 eV wider than the measured one, and in 44 magnetic insulators of 3d metals it missed by 0.7 eV on average.", "The remaining notes are on the crystal's structure and ground state.", "r²SCAN can choose the wrong magnetic order, or give one to a crystal that really has none."], "caution": "Some of these results are doubtful; see the notes after them.", "values": {"refractive_index_at_long_wavelengths": 2.15, "electronic_permittivity": 4.61, "refractive_index_at_589_nm": 2.31, "refractive_index_at_589_nm_by_polarisation": {"along a": 2.38, "along b": 2.19, "along c": 2.37}, "birefringence_at_long_wavelengths": 0.092, "birefringence_at_589_nm": 0.192, "abbe_number": null, "onset_of_direct_absorption_at_1_per_μm_eV": 2.73, "onset_above_band_gap_eV": 0.25, "onset_of_direct_absorption_at_10_per_μm_eV": 2.92, "direct_absorption_at_589_nm_per_μm": 0, "efficiency_of_an_ideal_solar_cell_0.5_μm_thick_by_direct_absorption_percent": 7.8}, "structure": {"cell": {"a": 5.434, "b": 12.527, "c": 5.431}, "sites": [["Sr", "4i", 0, 0.3528, 0], ["Sr", "4j", 0, 0.1435, 0.5], ["Al", "2a", 0, 0, 0], ["Ru", "2c", 0.5, 0, 0.5], ["O", "4i", 0, 0.1541, 0], ["O", "4j", 0, 0.3408, 0.5], ["O", "8o", 0.2486, 0, 0.249]], "relaxed_in": "r²SCAN", "starting_structure": "a calculated one, made by putting other elements into a structure from the Materials Project or the Crystallography Open Database and relaxing it with the learned potential PET-OMat"}, "ground_state": {"method": "r²SCAN", "program": "dft", "energy_above_hull_meV_per_atom": 0, "magnetic_order": "antiferromagnetic"}, "notes_on_the_results": {"notes": ["Every transition is moved up by 1.19 eV, which makes the least direct gap 2.64 eV, as in HSE06. The band gap in HSE06 is 2.47 eV, and without phonons nothing is absorbed between the two.", "The transition across r²SCAN's least direct gap is forbidden or nearly so: its Kane energy 2|p|²/m is under 0.01 eV. No transition at that point up to 3.0 eV higher has a mean Kane energy of 1 eV.", "The polarisations' onsets lie close together: their spread, from where one reaches 1 per μm to where all do, is 0.03 eV.", "Up to 10 eV, the mean ε₂, smoothed, has 5 peaks, of which the lowest in energy and the most prominent are 5.1 at 3.1 eV, 2.7 at 4.7 eV, 4.3 at 7.1 eV and 4.1 at 8.5 eV.", "The mean index rises by 0.2313 from 656 to 486 nm, for an Abbe number of 5.7, which doesn't count, since the crystal absorbs at or near those wavelengths.", "Sunlight (AM1.5G) offers 6.5 mA/cm² above the band gap of 2.47 eV, of which a film 500 nm thick on a mirror, with no reflection at its front, absorbs 3.9 by direct transitions. With only the radiative loss of a perfect absorber with that gap, a film's efficiency would be 7.8%.", "The order of its spins splits polarisations that the given structure makes alike, so the spread of the onsets is unsure, and the birefringence may owe something to that order.", "The remaining notes are on the crystal's structure and ground state.", "Without a U, the gap in r²SCAN of a compound with moments on an open d shell can be several times too narrow.", "The ground state leaves out spin–orbit coupling, which is strong on Ru, and can change or remove the moments, and with them the order and any gap."]}, "run_times": {"this_property": ["HSE06 single point with band energies (28 atoms, 18 k-points, bands at 4 k-points, spin-polarised): 46 s on 16 vCPUs (AMD EPYC).", "r²SCAN single point with independent-particle optics, 2 runs (28 atoms, 120 k-points, spin-polarised): 37 s (1 k-point for the optics, 86 empty bands) and 47 min (131 empty bands) on 16 vCPUs (AMD EPYC).", "Together these used 13 vCPU-hours."]}}